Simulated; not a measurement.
{"material": "amorphous SiO₂/largely crystalline HfO₂ with an oxide layer of 75% Dy and 25% Ti", "family": "dipole layers between amorphous silica and largely crystalline hafnia", "design": {"dopant": "Dy", "codopant": "Ti", "share": 25}, "added_cations_1e14_per_cm2": {"Dy": 5.44, "Ti": 1.81}, "method": "Learned potentials made this structure. NEP89 quenched the two films, and PET-MAD relaxed them, and then, with every mass set to 25 u, melted the middle of the stack at 5000 K, held it at 3200 K for 4.5 ps, cooled it to 1400 K in 9 ps and then to 100 K, and relaxed it. r²SCAN in our DFT code at 500 eV (PAW, Γ point, dipole correction) then relaxed it for up to 12 steps, towards 0.12 eV/Å. Atoms tagged 0 stayed where the potentials put them, and those tagged 2 moved as one body. The undoped stacks' and crystalline oxides' values were calculated beforehand in our DFT code, with the same PAW files. A threshold shift is the vacuum step of a blank, which is the same stack with a layer of HfO₂, less this stack's. The learned potential is poor for open 4f shells, so it melted Y in place of Dy, and only the DFT relaxation tells the two apart. There Dy is trivalent, with its 4f electrons held in the core, so their levels are left out of the gap.", "check_against_measurements": "This method missed its check: for six elements, differences between mean shifts were 0.32 V off, where 0.25 was allowed and predicting no change gives 0.44. That supports a large change's direction, and not its size. The other quantities are unchecked. Measured with Dy alone, in other stacks: about −0.25 V from a 1 nm cap, of which an unknown share reached the interface (Van Elshocht et al., Journal of Vacuum Science and Technology B 27, 209, 2009). Measured with Ti alone, in other stacks: about +0.25 V for 1 nm of its oxide (Maeng et al., Applied Physics Letters 96, 082905, 2010).", "limits": "There is no silicon channel, gate metal or fixed charge, and the layer was put at the interface by hand. The potentials have no explicit long-range electrostatics. PET-MAD's energies favour large dipoles more than r²SCAN's do, so it probably exaggerates differences between layers. The slab's free faces can set its gap. The melt's height is fixed by an assumed volume for each oxide, which the added thickness mostly repeats.", "note": "This is one small glass. Its step scatters from glass to glass by 0.6 to 1.2 V, depending on the layer, so only the mean of many is a prediction. A state's shares are as our DFT code divides it among the atoms, and another division would give other shares.", "caution": "Some of these results are doubtful; see the notes after them.", "zero_of_the_shifts": "The blank only adds HfO₂ to HfO₂, which should shift nothing, yet its vacuum step lies 0.26 ± 0.05 V from that of the stack with no layer, for an unknown cause. So the zero of these shifts is unsure by about that much, and those from the blank were mostly more negative than the measured ones. This layer's mean shift is negative from the blank and positive from the stack with no layer, so the calculation doesn't show which way it moves a threshold.", "threshold_shift_of_all_cells_V": {"mean": -0.188, "standard_error": 0.069, "cells": 127, "mean_from_the_stack_with_no_layer": 0.077}, "r2SCAN": {"vacuum_step_hafnia_less_silica_eV": -0.898, "slab_gap_eV": 3.779, "highest_filled_state_shares": {"O": 0.95, "Si": 0.0, "Hf": 0.05, "Dy": 0.0, "Ti": 0.0}, "lowest_empty_state_shares": {"O": 0.2, "Si": 0.01, "Hf": 0.04, "Dy": 0.01, "Ti": 0.74}, "threshold_shift_V": -0.332, "largest_force_left_eV_per_angstrom": 0.106, "dopants": {"Dy": {"effective_coordination_number": 5.26, "oxygen_bond_angstrom": 2.272, "share_of_its_oxygens_on_Si": 0.19, "share_of_its_oxygens_on_Hf": 0.74}, "Ti": {"effective_coordination_number": 4.41, "oxygen_bond_angstrom": 1.875, "share_of_its_oxygens_on_Si": 0.2, "share_of_its_oxygens_on_Hf": 0.6}}, "Si_O_Si_bridges": 46, "oxygens_on_one_Si": 4, "O_O_bonds": 0}, "structure_from_the_learned_potentials": {"cell_angstrom": [10.5, 10.5, 29.0], "elements": "O Si O O Si Si O O O O O Si O Si O Si O O Si O O O O Si Si O Si O Si O Si O O O Si Si O O Si O O O Si O Si O Si Si Si O O O Si Si O O O Si O O O O O O O Si O O O O O O O O O Hf Hf O O O O O O O O Hf O O O O O O O Hf O O O O O O Hf Hf O O O O Hf O Hf Hf O O O Hf Hf O O O O Hf O O O Hf O Hf O O O Hf Hf Hf O Hf O Hf O Hf Hf Hf Hf O O Hf O O Dy O O O O O Dy O O O Dy Ti O Dy Ti O Dy Dy O", "tags": "100000110010011000101101101111001010101110010001001100001110001000001010212211122222122112221212211112211111122111121221112122222222221111221111111111111111111111111", "positions_angstrom": [[8.375, 9.496, 9.582], [5.124, 1.172, 6.175], [5.323, 3.706, 8.513], [8.865, 1.651, 5.878], [7.66, 2.62, 6.396], [10.136, 1.412, 6.848], [7.451, 1.5, 12.331], [3.659, 0.445, 10.346], [8.237, 4.099, 6.144], [4.528, 6.225, 8.519], [0.223, 8.436, 12.176], [8.641, 9.618, 8.004], [7.549, 8.554, 5.153], [3.303, 0.937, 11.842], [2.768, 2.438, 11.86], [0.167, 6.698, 8.539], [8.772, 8.165, 7.302], [3.753, 8.69, 8.98], [2.847, 9.96, 9.331], [9.89, 0.076, 7.726], [9.113, 4.116, 10.056], [4.829, 1.04, 12.566], [0.75, 8.021, 7.742], [9.742, 7.341, 11.502], [1.723, 8.963, 11.765], [2.434, 0.303, 8.038], [7.267, 8.772, 10.485], [8.134, 7.832, 11.51], [2.32, 3.775, 11.018], [3.361, 4.278, 9.901], [5.025, 7.752, 8.563], [9.002, 6.321, 5.334], [6.051, 1.758, 10.222], [10.246, 2.674, 7.876], [9.102, 1.689, 12.181], [6.013, 2.256, 8.709], [2.316, 10.333, 12.546], [3.163, 4.462, 7.115], [10.083, 2.871, 9.589], [2.271, 4.943, 12.132], [6.392, 9.818, 11.342], [3.552, 1.296, 5.794], [1.809, 5.321, 6.813], [2.828, 7.79, 11.921], [9.44, 5.14, 6.362], [1.423, 5.681, 8.366], [2.34, 0.419, 6.428], [8.813, 4.517, 11.635], [8.935, 7.883, 5.694], [7.305, 10.165, 7.28], [1.59, 9.439, 10.208], [9.366, 3.27, 12.537], [4.047, 4.688, 8.507], [1.264, 8.144, 6.193], [5.156, 1.198, 7.812], [0.493, 4.634, 6.093], [6.226, 7.864, 9.66], [6.189, 0.913, 11.576], [9.566, 1.608, 10.554], [9.471, 5.82, 7.84], [0.996, 1.225, 6.023], [10.416, 8.448, 5.29], [9.658, 5.866, 12.15], [2.024, 6.709, 5.947], [6.22, 2.295, 5.684], [6.49, 9.203, 6.232], [7.465, 2.416, 8.001], [5.609, 8.139, 7.087], [10.222, 7.157, 9.982], [2.268, 9.375, 5.906], [1.036, 3.297, 10.164], [5.518, 10.246, 5.497], [4.432, 4.997, 23.797], [4.262, 5.605, 17.936], [6.917, 10.246, 22.03], [8.392, 3.247, 23.416], [1.71, 6.902, 16.052], [1.433, 10.334, 18.262], [6.14, 7.548, 16.687], [1.667, 3.243, 22.031], [4.434, 8.495, 23.794], [6.914, 3.248, 22.034], [9.639, 3.255, 21.829], [4.435, 1.496, 23.794], [5.815, 10.102, 17.949], [5.802, 4.997, 22.324], [4.392, 10.248, 21.837], [1.636, 7.013, 14.105], [8.925, 0.232, 18.928], [1.667, 6.743, 22.033], [1.992, 1.491, 23.844], [9.687, 1.498, 23.783], [8.596, 8.956, 16.869], [0.553, 4.994, 22.316], [9.599, 7.121, 18.697], [7.246, 8.498, 23.845], [1.991, 4.991, 23.846], [1.408, 1.406, 20.312], [8.006, 7.979, 14.36], [5.216, 3.601, 16.522], [10.191, 9.078, 18.176], [0.556, 8.492, 22.314], [4.388, 6.749, 21.838], [1.501, 5.263, 17.405], [3.349, 8.21, 19.6], [9.621, 0.642, 13.262], [2.936, 3.727, 16.759], [10.228, 3.712, 19.146], [4.896, 6.053, 16.021], [0.557, 1.493, 22.313], [7.247, 1.496, 23.844], [3.509, 3.017, 18.652], [5.759, 5.266, 20.17], [8.128, 7.173, 16.137], [1.708, 3.191, 19.554], [1.992, 8.494, 23.844], [0.891, 8.628, 16.6], [6.916, 6.746, 22.034], [1.669, 10.244, 22.028], [9.968, 5.238, 17.735], [9.899, 0.772, 16.4], [7.163, 1.997, 15.198], [9.685, 4.999, 23.79], [7.346, 3.646, 16.246], [9.687, 8.495, 23.785], [8.393, 6.745, 23.418], [4.387, 3.252, 21.839], [9.639, 6.747, 21.829], [7.245, 4.996, 23.847], [3.137, 3.242, 23.423], [8.393, 10.245, 23.414], [5.804, 1.496, 22.322], [9.642, 10.247, 21.829], [3.139, 10.242, 23.42], [0.655, 8.788, 20.147], [6.984, 10.366, 19.471], [1.268, 2.474, 17.561], [3.764, 6.281, 19.768], [3.139, 6.742, 23.423], [5.805, 8.497, 22.322], [2.255, 9.88, 19.948], [2.264, 5.07, 20.182], [2.93, 2.302, 15.401], [9.567, 2.048, 17.906], [9.367, 3.612, 16.555], [4.724, 6.48, 13.757], [8.335, 10.394, 14.98], [3.755, 10.447, 16.16], [6.91, 5.455, 15.197], [6.078, 9.976, 15.172], [3.107, 5.227, 15.386], [10.007, 6.344, 16.04], [5.615, 3.297, 19.08], [5.988, 1.429, 20.191], [7.289, 4.887, 11.913], [3.656, 7.706, 16.212], [7.694, 6.63, 19.802], [2.944, 6.361, 13.119], [7.512, 2.579, 18.035], [4.986, 1.447, 15.059], [5.09, 9.21, 16.504], [7.823, 5.471, 17.778], [1.658, 0.594, 16.231], [6.832, 6.516, 13.191], [6.676, 8.485, 20.134]]}, "structure_after_r2SCAN": {"cell_angstrom": [10.5, 10.5, 29.0], "elements": "O Si O O Si Si O O O O O Si O Si O Si O O Si O O O O Si Si O Si O Si O Si O O O Si Si O O Si O O O Si O Si O Si Si Si O O O Si Si O O O Si O O O O O O O Si O O O O O O O O O Hf Hf O O O O O O O O Hf O O O O O O O Hf O O O O O O Hf Hf O O O O Hf O Hf Hf O O O Hf Hf O O O O Hf O O O Hf O Hf O O O Hf Hf Hf O Hf O Hf O Hf Hf Hf Hf O O Hf O O Dy O O O O O Dy O O O Dy Ti O Dy Ti O Dy Dy O", "tags": "100000110010011000101101101111001010101110010001001100001110001000001010212211122222122112221212211112211111122111121221112122222222221111221111111111111111111111111", "positions_angstrom": [[8.36, 9.546, 9.576], [5.124, 1.172, 6.175], [5.323, 3.706, 8.513], [8.865, 1.651, 5.878], [7.66, 2.62, 6.396], [10.136, 1.412, 6.848], [7.521, 1.308, 12.345], [3.679, 0.453, 10.314], [8.237, 4.099, 6.144], [4.528, 6.225, 8.519], [0.15, 8.533, 12.11], [8.641, 9.618, 8.004], [7.549, 8.554, 5.153], [3.307, 0.935, 11.808], [2.748, 2.426, 11.816], [0.167, 6.698, 8.539], [8.772, 8.165, 7.302], [3.753, 8.69, 8.98], [2.848, 9.961, 9.328], [9.89, 0.076, 7.726], [9.131, 4.143, 10.018], [4.832, 1.091, 12.513], [0.75, 8.021, 7.742], [9.72, 7.372, 11.483], [1.688, 8.974, 11.726], [2.434, 0.303, 8.038], [7.248, 8.794, 10.445], [8.119, 7.853, 11.444], [2.297, 3.754, 10.975], [3.371, 4.28, 9.902], [5.025, 7.752, 8.563], [9.002, 6.321, 5.334], [6.114, 1.783, 10.23], [10.246, 2.674, 7.876], [9.146, 1.71, 12.157], [6.013, 2.256, 8.709], [2.332, 10.325, 12.513], [3.163, 4.462, 7.115], [10.077, 2.883, 9.567], [2.136, 4.915, 12.07], [6.306, 9.8, 11.272], [3.552, 1.296, 5.794], [1.809, 5.321, 6.813], [2.743, 7.765, 11.816], [9.44, 5.14, 6.362], [1.423, 5.681, 8.366], [2.34, 0.419, 6.428], [8.766, 4.552, 11.579], [8.935, 7.883, 5.694], [7.305, 10.165, 7.28], [1.564, 9.488, 10.177], [9.276, 3.303, 12.494], [4.047, 4.688, 8.507], [1.264, 8.144, 6.193], [5.156, 1.198, 7.812], [0.493, 4.634, 6.093], [6.242, 7.846, 9.63], [6.195, 0.892, 11.565], [9.56, 1.628, 10.53], [9.471, 5.82, 7.84], [0.996, 1.225, 6.023], [10.416, 8.448, 5.29], [9.607, 5.893, 12.115], [2.024, 6.709, 5.947], [6.22, 2.295, 5.684], [6.49, 9.203, 6.232], [7.465, 2.416, 8.001], [5.609, 8.139, 7.087], [10.218, 7.169, 9.969], [2.268, 9.375, 5.906], [1.049, 3.271, 10.089], [5.518, 10.246, 5.497], [4.084, 5.162, 23.399], [3.975, 5.677, 17.531], [6.568, 10.411, 21.631], [8.043, 3.412, 23.018], [1.461, 7.135, 15.76], [1.274, 10.535, 17.894], [5.916, 7.697, 16.53], [1.318, 3.408, 21.632], [4.086, 8.66, 23.396], [6.565, 3.412, 21.636], [9.29, 3.42, 21.431], [4.086, 1.661, 23.396], [5.637, 10.362, 17.593], [5.453, 5.162, 21.926], [4.043, 10.413, 21.439], [1.378, 7.072, 13.837], [8.704, 0.439, 18.681], [1.318, 6.908, 21.635], [1.644, 1.656, 23.446], [9.338, 1.663, 23.384], [8.32, 9.216, 16.573], [0.205, 5.159, 21.918], [9.285, 7.383, 18.277], [6.898, 8.662, 23.447], [1.643, 5.156, 23.448], [1.022, 1.568, 19.91], [7.78, 8.139, 14.145], [5.088, 3.678, 16.264], [9.964, 9.374, 17.808], [0.208, 8.657, 21.915], [4.04, 6.914, 21.44], [1.296, 5.504, 17.069], [3.104, 8.382, 19.179], [9.773, 0.769, 13.271], [2.728, 3.945, 16.476], [10.094, 3.962, 18.883], [4.724, 6.261, 15.698], [0.208, 1.658, 21.914], [6.899, 1.66, 23.446], [3.325, 3.143, 18.335], [5.467, 5.464, 19.778], [7.914, 7.388, 15.935], [1.55, 3.354, 19.264], [1.644, 8.659, 23.446], [0.636, 8.865, 16.208], [6.567, 6.911, 21.636], [1.321, 10.409, 21.629], [9.77, 5.438, 17.444], [9.709, 0.906, 16.269], [7.054, 2.135, 14.986], [9.337, 5.164, 23.392], [7.211, 3.815, 15.997], [9.338, 8.66, 23.387], [8.044, 6.91, 23.019], [4.038, 3.417, 21.441], [9.291, 6.912, 21.43], [6.896, 5.161, 23.449], [2.789, 3.407, 23.025], [8.044, 10.41, 23.016], [5.455, 1.661, 21.924], [9.294, 10.412, 21.43], [2.79, 10.407, 23.022], [0.396, 8.963, 19.742], [6.747, 10.564, 19.155], [1.099, 2.721, 17.234], [3.532, 6.456, 19.355], [2.79, 6.907, 23.025], [5.456, 8.662, 21.924], [2.011, 10.046, 19.59], [2.079, 5.254, 19.829], [2.784, 2.513, 15.116], [9.396, 2.245, 17.723], [9.218, 3.782, 16.311], [4.63, 6.579, 13.535], [8.155, 10.592, 14.771], [3.53, 10.625, 15.912], [6.75, 5.629, 14.978], [5.866, 10.124, 14.904], [2.929, 5.402, 15.009], [9.775, 6.523, 15.747], [5.427, 3.482, 18.716], [5.69, 1.606, 19.823], [7.233, 4.903, 11.798], [3.457, 7.887, 15.841], [7.44, 6.833, 19.459], [2.792, 6.321, 13.061], [7.368, 2.751, 17.789], [4.842, 1.651, 14.96], [4.865, 9.392, 16.211], [7.616, 5.578, 17.523], [1.44, 0.851, 15.863], [6.708, 6.602, 12.979], [6.387, 8.67, 19.751]]}, "notes_on_the_results": {"known_limit": "Where our DFT code holds a lanthanide's 4f shell in the core, it uses pslibrary's PAW files with an added f projector. That projector was set by agreement with VASP, so a repeat in VASP isn't wholly independent. "}, "run_times": ["melt and quench of 2 cells with the learned potential PET-MAD, 64 runs (165 atoms): 1,990 to 5,839 s each on 4 vCPUs (AMD EPYC, Intel Xeon).", "r²SCAN relaxation in our DFT code, 128 runs (165 atoms): 114 to 1,464 s each on 16 vCPUs (AMD EPYC, Intel Xeon).", "HSE06 single point in our DFT code, 4 runs (165 atoms): 517 to 882 s each on 16 vCPUs (AMD EPYC)."]}